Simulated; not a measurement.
{"defect": "interstitial H", "place": "2.4 Å from the electrode's outer plane at interface 1", "stack": "amorphous Ta₂O₅ between TiN(001) electrodes with 5.2 more O per nm²", "series": ["Interstitial H, in a stack of amorphous Ta₂O₅ between TiN(001) electrodes with 5.2 more O per nm², by its depth", "Interstitials at interface 1, in a stack of amorphous Ta₂O₅ between TiN(001) electrodes with 5.2 more O per nm², by the element", "Interstitial H at the interface, for amorphous Ta₂O₅ between electrodes, by the electrode"], "model": "The clean cell has 282 atoms and an area of 116 Å², with sides of 10.8 and 10.8 Å. It repeats the electrode and the oxide with no vacuum, so it's a shorted capacitor with two interfaces, whose outer planes of metal are 21.3 Å apart. The electrode is 5 atomic planes of rock-salt TiN(001). It has r²SCAN's lattice. The oxide has 6 O atoms beyond its formula for each interface. So thin a glass lies partly in layers along the electrodes. The learned potential PET-MAD melted the oxide and cooled it over 19 ps to its bulk's density, with springs that kept the electrode whole and the layers from mixing. r²SCAN took the lowest of 3 such stacks, tried 28 local disturbances on it (none of the last round lowered it by over 0.06 eV), and relaxed its atoms and period. It is one model, and a real interface has many structures. A barrier comes from a straight line through the oxide's inner potentials, extended towards the metal, though in a glass they can bend. ", "method": "Plane-wave PAW DFT, with waves that fade out about a cutoff of 510 eV and end at 561, a shifted 2×2×1 k-mesh and 0.2 eV of Gaussian smearing, extrapolated to none. The meta-GGA r²SCAN relaxed all the atoms. The screened hybrid HSE06, the meta-GGA LAK and the GGA PBEsol are single points on its structures. Each functional's last run had a search for lower electronic states, and a free spin unless a note says otherwise. A hybrid gives the oxide the widest gap of these, and is the least suited to the metal. The learned potential PET-MAD tried it in 14 voids of this region, and relaxed 29 more starts around the best. r²SCAN relaxed 5 of the resulting forms. Before r²SCAN's lowest form was chosen, another learned potential relaxed 64 distortions of the best so far, and r²SCAN relaxed 2 of the new forms that it gave. The lattice is the clean stack's. Every formation energy includes r²SCAN's step to a 4×4×1 mesh, which is +0.06 eV. The oxide's band edges are its bulk's in the same functional, lined up by the potential at its inner atoms. A glass's lie in the tails of its bands. The cell is neutral, so any charge on the defect comes from the electrodes, whose Fermi level sets it. Every value is for this cell's 8.6 × 10¹³ defects per cm², with no correction to a lone defect. Inside the oxide that density favours smaller charges, lowers a positive defect's levels and raises a negative one's. No value has vibrations or temperature.", "known_errors": "Against 10 measured barriers for electrons, in stacks with stoichiometric interfaces, HSE06 was 1.34 eV off on average (42% of their size), mostly too low. That failed our check, as it did no better between like cases than predicting no change. Against 8 measured barriers for electrons, in stacks with oxidised interfaces, HSE06 was 0.80 eV off on average (25% of their size), mostly too low. That failed our check, as it did no better between like cases than predicting no change. A defect's shift of the barrier had the measured sign in 9 of 9 cases in HSE06, as a median over sites, though 7 of those medians were under 0.1 eV. No formation energy or size of a shift was checked. Where this model's barriers differ from a real gate's, a defect inside the oxide can take another charge there, and its energy differs by about its charge times that. In r²SCAN, doubling the cell's area (at one k-point) lowered the formation energies of charged defects inside the oxide by 0.07 to 0.21 eV in HfO₂ (four cases, averaging 3.5% of their mean size) and by 0.4 to 0.5 eV in SiO₂ (three, 23%). It moved two in amorphous Al₂O₃ by −0.1 and +0.7 eV, the second of which had rebuilt the small cell's glass, and two at an interface by up to 0.06 eV. A harder search, from other random starts, agreed within 0.02 eV in 22 of 23 sampled cases, and lowered one O vacancy in a glass by 1.4 eV (23%). Both used only PET-MAD. Further starts from another learned potential lowered 5 of 50 cases by over 0.1 eV, by a median of 0.4 eV (19%) and up to 4.8, and the method says whether this case had those. No search annealed, so a lower form can still be missed, above all in a glass.", "conventions": "A formation energy exchanges atoms with H₂ molecules. Edges and peaks count from the Fermi level, and the near atoms' places from the defect, with z rising through the oxide from interface 1 to 2. The barrier runs from the Fermi level to the oxide's conduction edge. The bands' shift fades towards a far electrode because the two are shorted. The barrier's shift follows that of the bands back to the nearer interface, and a positive one raises the electrode's effective work function. A peak is one in the density of Kohn–Sham states on the oxide's atoms near the defect, between −5 and +2.8 eV, and isn't a charge transition level. An orbital of both spins that lay wholly on those atoms would count as two states.", "formation_energy_eV": {"HSE06": -0.33, "LAK": -0.24, "r²SCAN": -0.31, "PBEsol": -0.56}, "electron_barrier_of_the_clean_interface_eV": {"HSE06": 1.35, "LAK": 1.17, "r²SCAN": 1.09, "PBEsol": 0.96}, "shift_of_that_barrier_eV": {"HSE06": -0.13, "LAK": -0.12, "r²SCAN": -0.11, "PBEsol": -0.09}, "agreement_of_the_functionals": {"formation_energy": "the same sign in all, with a spread of 0.32 eV, or 89% of its mean size", "shift_of_the_barrier": "the same sign in all, with a spread of 0.04 eV, or 36% of its mean size"}, "relaxed_structure": {"r²SCAN": {"bonds_angstrom": {"H283": {"O264": 0.97}}, "largest_move_of_a_host_atom_angstrom": {"within 5 Å": 0.22, "beyond": 0.06}, "near_atoms_angstrom": {"H283": [0.0, 0.0, 0.0], "O264": [-0.46, -0.75, -0.4], "O174": [-1.23, 0.02, 1.98], "O212": [1.64, 1.9, -0.4], "Ti129": [-0.33, -0.72, -2.45], "Ta237": [-1.71, -1.64, 1.08], "N122": [-0.73, 1.35, -2.48], "N121": [1.75, -0.29, -2.53], "O131": [-0.18, -2.62, 1.68], "O164": [-3.07, 0.65, -0.46], "Ti125": [1.38, 1.76, -2.25], "O166": [1.19, 0.42, 2.92], "O247": [2.14, -2.36, -0.61], "O272": [2.34, -1.6, 1.79], "O271": [-2.08, -2.77, -0.42], "Ta226": [1.51, -3.14, 0.9], "Ta141": [-0.49, 0.9, 3.5]}}}, "other_minima_without_the_electronic_search": {"r²SCAN": [{"eV_higher": 0.14, "bonded_to": "one O"}, {"eV_higher": 0.49, "bonded_to": "one N"}, {"eV_higher": 0.6, "bonded_to": "one N"}]}, "electrons": {"HSE06": {"oxide_edges_nearest_the_defect_in_the_clean_stack_eV": {"valence": -3.41, "conduction": 1.37}, "those_edges_as_the_layer_of_defects_shifts_them_eV": {"valence": -3.48, "conduction": 1.3}, "peaks_that_it_adds_in_that_gap": "none found", "bader_electrons_gained_by_the_electrode": 0.33, "bader_charges": {"H283": 0.61, "O264": -1.27}, "their_changes_from_the_clean_stack": {"O264": -0.11}, "spin_on_the_near_atoms_muB": 0.0, "shift_of_the_oxide's_bands_eV_by_distance_from_that_interface": {"5 Å": -0.07, "8 Å": -0.09, "11 Å": -0.08, "14 Å": -0.06, "17 Å": -0.04}}, "LAK": {"oxide_edges_nearest_the_defect_in_the_clean_stack_eV": {"valence": -2.73, "conduction": 1.19}, "those_edges_as_the_layer_of_defects_shifts_them_eV": {"valence": -2.79, "conduction": 1.13}, "peaks_that_it_adds_in_that_gap": "none found", "bader_electrons_gained_by_the_electrode": 0.32, "bader_charges": {"H283": 0.6, "O264": -1.27}, "their_changes_from_the_clean_stack": {"O264": -0.11}, "spin_on_the_near_atoms_muB": 0.0, "shift_of_the_oxide's_bands_eV_by_distance_from_that_interface": {"5 Å": -0.06, "8 Å": -0.08, "11 Å": -0.07, "14 Å": -0.06, "17 Å": -0.03}}, "r²SCAN": {"oxide_edges_nearest_the_defect_in_the_clean_stack_eV": {"valence": -2.62, "conduction": 1.11}, "those_edges_as_the_layer_of_defects_shifts_them_eV": {"valence": -2.67, "conduction": 1.05}, "peaks_that_it_adds_in_that_gap": "none found", "bader_electrons_gained_by_the_electrode": 0.32, "bader_charges": {"H283": 0.61, "O264": -1.25}, "their_changes_from_the_clean_stack": {"O264": -0.13}, "spin_on_the_near_atoms_muB": 0.0, "shift_of_the_oxide's_bands_eV_by_distance_from_that_interface": {"5 Å": -0.06, "8 Å": -0.08, "11 Å": -0.07, "14 Å": -0.05, "17 Å": -0.03}}, "PBEsol": {"oxide_edges_nearest_the_defect_in_the_clean_stack_eV": {"valence": -2.29, "conduction": 0.97}, "those_edges_as_the_layer_of_defects_shifts_them_eV": {"valence": -2.33, "conduction": 0.92}, "peaks_that_it_adds_in_that_gap": "none found", "bader_electrons_gained_by_the_electrode": 0.29, "bader_charges": {"H283": 0.6, "O264": -1.22}, "their_changes_from_the_clean_stack": {"O264": -0.15}, "spin_on_the_near_atoms_muB": 0.0, "shift_of_the_oxide's_bands_eV_by_distance_from_that_interface": {"5 Å": -0.05, "8 Å": -0.06, "11 Å": -0.06, "14 Å": -0.04, "17 Å": -0.03}}}, "run_times": ["survey of an interstitial's places with the learned potential PET-MAD (283 atoms): 201 s on 16 vCPUs (AMD EPYC).", "search of the defect's forms with the learned potential PET-MAD (283 atoms): 650 s on 16 vCPUs (AMD EPYC).", "relaxation with r²SCAN, 8 runs (282 to 283 atoms): 140 to 719 s each on 16 vCPUs (AMD EPYC, Intel Xeon).", "single point with r²SCAN, 4 runs (282 to 283 atoms): 389 to 1,450 s each on 32 vCPUs (AMD EPYC, Intel Xeon).", "relaxations with a learned potential, and not DFT (283 atoms): 16 s on one shared H100.", "single point with HSE06, 2 runs (282 to 283 atoms): 228 to 246 s each on one H200.", "single point with LAK, 2 runs (282 to 283 atoms): 669 to 901 s each on 32 vCPUs (AMD EPYC).", "single point with PBEsol, 2 runs (282 to 283 atoms): 450 to 857 s each on 32 vCPUs (AMD EPYC, Intel Xeon)."]}